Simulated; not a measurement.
{"title": "The residual resistivity of Rh (fcc) with S on sites of Rh, 5.8 for each 100 of all its sites", "composition, at.%": {"Rh": 94.2, "S": 5.8}, "the perfect crystal": "Rh (fcc), Fm-3m (225)", "series": ["The residual resistivity of Rh (fcc) with S on sites of Rh", "The residual resistivity of Rh (fcc) with defects, about 6 for each 100 of all the crystal's sites", "The residual resistivity of metals with S on sites of the host, about 6 for each 100 of all the crystal's sites"], "method": "The Kubo–Greenwood formula, summed by our own script on the levels and velocities of plane-wave PAW DFT in VASP 6.6.1, in r²SCAN, PBEsol and LDA, all on structures that PBEsol relaxed at 400 eV on 2×2×2 k-points. Each method has one self-consistent run on each cell, on 8 other inequivalent k-points, at 400 eV, with a Gaussian smearing of 0.1 eV and the PBE PAW datasets S and Rh. The runs have no spin, and no moments were tried. A periodic cell conducts perfectly by itself, so each one's conductivity, as a mean over directions, was summed with an added scattering rate η of 0.1 to 0.5 eV (a Lorentzian's half width), and fitted to 1/(ρ + aη) + cη. The result is the cells' mean ρ, and the extrapolation is our own. The atoms are at rest, so it leaves out phonons, as well as grain boundaries, surfaces, spin–orbit coupling and localisation beyond the cell.", "structures found by": "Three supercells of different shapes each had 208 Rh sites. In each, 12 random Rh atoms were replaced by S. Each cell was shaken and relaxed on the learned potential PET-MAD, and PBEsol then relaxed its atoms and its cell. The disorder is frozen in, and wasn't annealed. We didn't calculate whether the crystal would hold so much, or would hold it in this form, so a real film may instead have other defects, clusters or a second phase.", "our tests": "We compared about 680 of our results with about 3 defects for each 100 sites, in PBEsol, with the dilute limit by another method and program, which they needn't match exactly. In hosts with ample carriers, about 530 defects with no spin gave a median of 0.99 times that limit, with four fifths between 0.78 and 1.22 times, and all between 0.3 and 2.5. Another 70 weak scatterers, whose limit is under 5 µΩ·cm, gave 0.8 to 2.3 times, and 34 that were run with spin 0.2 to 1.9. In semimetals and other hosts with few carriers, 46 gave 0.1 to 3.3 times. That leaves out the cases that we call unresolved and ten whose guests lay in another place, and no larger amount was compared. The functionals share these errors, so their spread is no bound on them.", "lab check": "This method narrowly passed its lab check on crystals. r²SCAN (or PBEsol, for three with moments) was off by a factor of 1.32 on average, where our limit for passing is 1.35, against the measured residual resistivities of 21 crystals with 2 to 26% of vacancies or solutes. It gave 0.6 to 1.3 times the measured value, but 3.5 times for one nitride whose perfect crystal is unstable. It put in the right order all ten pairs that differ only in amount, and whose measured values differ by over 20%. None had interstitials or exchanged atoms, and none was of NiAl, TiN, Ru, Mo, Rh or Ir.", "doubts": ["Some of these results are doubtful; see the notes after them."], "results": {"r²SCAN": {"the residual resistivity, in µΩ·cm": 25.1, "the same from each cell alone, µΩ·cm": [26.4, 23.5, 25.3], "the same from η of 0.2 to 0.6 eV, µΩ·cm": 25.5, "the same for the perfect crystal, which should give zero, µΩ·cm": 0.3, "states at the Fermi level, per eV and atom": 1.2, "the perfect crystal's states there": 1.1}, "PBEsol": {"the residual resistivity, in µΩ·cm": 24.8, "the same from each cell alone, µΩ·cm": [26.0, 23.4, 24.9], "the same from η of 0.2 to 0.6 eV, µΩ·cm": 25.3, "the same for the perfect crystal, which should give zero, µΩ·cm": 0.3, "states at the Fermi level, per eV and atom": 1.2, "the perfect crystal's states there": 1.2}, "LDA": {"the residual resistivity, in µΩ·cm": 24.6, "the same from each cell alone, µΩ·cm": [25.8, 23.3, 24.8], "the same from η of 0.2 to 0.6 eV, µΩ·cm": 25.1, "the same for the perfect crystal, which should give zero, µΩ·cm": 0.3, "states at the Fermi level, per eV and atom": 1.2, "the perfect crystal's states there": 1.2}}, "the methods' range, as % of their mean": 2, "the resistivity over the number of defects for each 100 of all the sites, µΩ·cm": {"r²SCAN": 4.4, "PBEsol": 4.3, "LDA": 4.3}, "each element's rough share of the states at the Fermi level within the atoms' spheres, in r²SCAN, %": {"Rh": 99, "S": 1}, "the relaxed cells, in PBEsol": {"density, g/cm³": 12.1, "the perfect crystal's density, g/cm³": 12.7, "swelling over the perfect crystal with as many sites, % by volume (unsure by 0.5 points or more)": 0.8, "the largest principal strain of any cell against the perfect crystal, at equal volumes, % (unsure by up to 2 points)": 0.4, "rms move of the atoms from their sites, Å": 0.18, "shortest and typical distance from an atom of the first element to the nearest of the second, Å": {"S–S": [3.08, 3.58], "S–Rh": [2.26, 2.29], "Rh–Rh": [2.55, 2.64]}}, "the first cell": {"vectors, Å": [[3.773, -9.472, 9.453], [3.81, -7.577, -11.357], [13.259, 5.681, -0.024]], "atoms, Å": [["S", 17.15, -11.87, -1.85], ["S", 10.69, -8.73, -5.68], ["S", 10.7, -11.32, -0.01], ["S", 13.97, -8.67, -0.04], ["S", 9.46, -1.83, -6.95], ["S", 7.65, -4.36, -7.59], ["S", 6.2, -9.32, -3.8], ["S", 15.35, -0.53, -3.84], ["S", 15.66, 0.01, -0.04], ["S", 7.52, -1.92, -1.38], ["S", 7.61, -3.76, 3.11], ["S", 10.14, -3.77, 5.72], ["Rh", 17.05, -3.76, -9.49], ["Rh", 17.06, -5.67, -7.6], ["Rh", 17.08, -7.52, -5.71], ["Rh", 15.23, -11.3, -3.77], ["Rh", 17.07, -9.4, -3.81], ["Rh", 18.92, -7.54, -3.8], ["Rh", 15.18, -13.28, -1.96], ["Rh", 18.92, -9.43, -1.92], ["Rh", 11.4, -5.68, -9.48], ["Rh", 13.31, -3.82, -9.45], ["Rh", 15.15, -1.85, -9.5], ["Rh", 9.47, -9.42, -7.49], ["Rh", 11.39, -7.55, -7.53], ["Rh", 13.28, -5.68, -7.59], ["Rh", 15.17, -3.79, -7.62], ["Rh", 9.38, -11.41, -5.62], ["Rh", 8.03, -3.09, 5.26], ["Rh", 13.31, -7.51, -5.7], ["Rh", 15.17, -5.64, -5.69], ["Rh", 17.04, -3.79, -5.73], ["Rh", 9.45, -13.27, -3.76], ["Rh", 11.32, -11.38, -3.69], ["Rh", 13.21, -9.45, -3.85], ["Rh", 15.15, -7.54, -3.79], ["Rh", 17.04, -5.65, -3.8], ["Rh", 9.46, -15.14, -1.89], ["Rh", 11.39, -13.26, -1.9], ["Rh", 13.32, -11.38, -2.02], ["Rh", 15.14, -9.37, -1.89], ["Rh", 17.03, -7.54, -1.89], ["Rh", 15.3, -11.37, -0.15], ["Rh", 17.05, -9.41, -0.05], ["Rh", 18.92, -7.55, -0.02], ["Rh", 5.68, -7.57, -9.47], ["Rh", 7.6, -5.67, -9.49], ["Rh", 9.57, -3.77, -9.54], ["Rh", 5.68, -9.44, -7.56], ["Rh", 7.6, -7.56, -7.55], ["Rh", 9.53, -5.68, -7.6], ["Rh", 11.41, -3.78, -7.63], ["Rh", 13.28, -1.86, -7.61], ["Rh", 15.15, 0.04, -7.6], ["Rh", 5.66, -11.35, -5.7], ["Rh", 7.56, -9.46, -5.69], ["Rh", 11.39, -5.63, -5.7], ["Rh", 13.27, -3.77, -5.72], ["Rh", 15.15, -1.89, -5.72], ["Rh", 7.53, -11.34, -3.77], ["Rh", 9.47, -9.43, -3.84], ["Rh", 11.37, -7.54, -3.85], ["Rh", 13.27, -5.65, -3.81], ["Rh", 15.17, -3.8, -3.81], ["Rh", 7.53, -13.25, -1.91], ["Rh", 9.43, -11.35, -1.9], ["Rh", 11.42, -9.46, -1.88], ["Rh", 13.23, -7.52, -1.89], ["Rh", 15.16, -5.67, -1.9], ["Rh", 17.04, -3.79, -1.89], ["Rh", 7.54, -15.14, 0.0], ["Rh", 9.42, -13.26, -0.01], ["Rh", 12.81, -10.61, 0.36], ["Rh", 17.01, -5.67, -0.02], ["Rh", 15.16, -9.42, 1.74], ["Rh", 17.01, -7.54, 1.83], ["Rh", 3.79, -7.56, -7.57], ["Rh", 5.69, -5.66, -7.58], ["Rh", 5.68, -7.57, -5.7], ["Rh", 7.6, -5.67, -5.67], ["Rh", 9.48, -3.78, -5.69], ["Rh", 11.4, -1.86, -5.74], ["Rh", 13.25, 0.06, -5.73], ["Rh", 7.61, -7.5, -3.8], ["Rh", 9.49, -5.64, -3.82], ["Rh", 11.39, -3.76, -3.8], ["Rh", 13.27, -1.83, -3.81], ["Rh", 5.64, -11.35, -1.88], ["Rh", 7.55, -9.43, -1.89], ["Rh", 9.48, -7.53, -1.92], ["Rh", 11.37, -5.65, -1.94], ["Rh", 13.26, -3.76, -1.94], ["Rh", 15.13, -1.88, -1.92], ["Rh", 7.54, -11.34, -0.01], ["Rh", 9.46, -9.39, 0.0], ["Rh", 11.33, -7.51, -0.02], ["Rh", 13.25, -5.63, -0.03], ["Rh", 15.13, -3.78, -0.02], ["Rh", 7.55, -13.23, 1.9], ["Rh", 9.43, -11.32, 1.91], ["Rh", 11.27, -9.32, 1.96], ["Rh", 13.26, -7.5, 1.81], ["Rh", 15.15, -5.66, 1.85], ["Rh", 17.04, -3.76, 1.86], ["Rh", 13.25, -9.39, 3.77], ["Rh", 15.15, -7.53, 3.73], ["Rh", 17.03, -5.67, 3.73], ["Rh", 3.78, -5.64, -5.67], ["Rh", 5.67, -3.73, -5.67], ["Rh", 7.55, -1.84, -5.66], ["Rh", 3.87, -7.65, -3.79], ["Rh", 5.68, -5.64, -3.81], ["Rh", 7.56, -3.75, -3.81], ["Rh", 9.48, -1.86, -3.8], ["Rh", 11.39, 0.05, -3.82], ["Rh", 13.27, 1.93, -3.82], ["Rh", 5.67, -7.54, -1.89], ["Rh", 7.57, -5.64, -1.93], ["Rh", 9.48, -3.76, -1.96], ["Rh", 11.37, -1.86, -1.95], ["Rh", 13.22, 0.05, -1.92], ["Rh", 5.66, -9.47, 0.0], ["Rh", 7.54, -7.54, -0.03], ["Rh", 9.48, -5.65, -0.04], ["Rh", 11.37, -3.76, -0.05], ["Rh", 13.26, -1.87, -0.04], ["Rh", 5.67, -11.34, 1.89], ["Rh", 7.53, -9.41, 1.9], ["Rh", 9.43, -7.51, 1.88], ["Rh", 11.36, -5.64, 1.89], ["Rh", 13.27, -3.77, 1.85], ["Rh", 15.12, -1.88, 1.88], ["Rh", 7.55, -11.33, 3.77], ["Rh", 9.42, -9.43, 3.8], ["Rh", 11.35, -7.51, 3.79], ["Rh", 13.26, -5.65, 3.75], ["Rh", 15.15, -3.77, 3.76], ["Rh", 13.27, -7.55, 5.64], ["Rh", 15.14, -5.64, 5.63], ["Rh", 17.03, -3.76, 5.65], ["Rh", 18.91, -7.54, 3.74], ["Rh", 3.77, -3.74, -3.8], ["Rh", 5.66, -1.85, -3.8], ["Rh", 7.56, 0.04, -3.79], ["Rh", 3.76, -5.63, -1.95], ["Rh", 5.68, -3.75, -1.94], ["Rh", 9.5, 0.04, -1.96], ["Rh", 11.4, 1.92, -1.93], ["Rh", 13.25, 3.8, -1.92], ["Rh", 3.79, -7.57, -0.02], ["Rh", 5.68, -5.64, -0.01], ["Rh", 7.58, -3.79, -0.03], ["Rh", 9.51, -1.87, -0.06], ["Rh", 11.39, 0.02, -0.03], ["Rh", 13.3, 1.89, -0.04], ["Rh", 5.67, -7.56, 1.89], ["Rh", 7.54, -5.7, 1.9], ["Rh", 9.5, -3.76, 1.86], ["Rh", 11.4, -1.87, 1.85], ["Rh", 13.26, 0.02, 1.85], ["Rh", 5.64, -9.45, 3.79], ["Rh", 7.53, -7.55, 3.81], ["Rh", 9.41, -5.65, 3.8], ["Rh", 11.37, -3.75, 3.75], ["Rh", 13.26, -1.86, 3.75], ["Rh", 15.13, 0.01, 3.74], ["Rh", 5.65, -11.34, 5.66], ["Rh", 7.54, -9.44, 5.68], ["Rh", 9.42, -7.54, 5.67], ["Rh", 11.36, -5.69, 5.66], ["Rh", 13.28, -3.76, 5.66], ["Rh", 15.13, -1.87, 5.64], ["Rh", 11.36, -7.58, 7.5], ["Rh", 13.27, -5.67, 7.54], ["Rh", 15.13, -3.74, 7.54], ["Rh", 1.86, -3.72, -1.93], ["Rh", 3.78, -1.87, -1.91], ["Rh", 5.66, 0.04, -1.92], ["Rh", 3.76, -3.75, -0.02], ["Rh", 5.65, -1.85, -0.01], ["Rh", 7.59, 0.05, -0.05], ["Rh", 9.48, 1.88, -0.04], ["Rh", 11.4, 3.78, -0.03], ["Rh", 3.77, -5.65, 1.9], ["Rh", 5.64, -3.75, 1.92], ["Rh", 7.58, -1.83, 1.88], ["Rh", 9.49, 0.05, 1.84], ["Rh", 11.39, 1.9, 1.85], ["Rh", 3.77, -7.55, 3.77], ["Rh", 5.64, -5.67, 3.82], ["Rh", 9.56, -1.76, 3.69], ["Rh", 11.38, 0.06, 3.76], ["Rh", 5.63, -7.56, 5.68], ["Rh", 7.5, -5.69, 5.72], ["Rh", 11.37, -1.83, 5.66], ["Rh", 5.65, -9.45, 7.57], ["Rh", 7.53, -7.56, 7.57], ["Rh", 9.43, -5.68, 7.54], ["Rh", 1.88, -1.87, 0.01], ["Rh", 3.77, 0.01, -0.01], ["Rh", 5.68, 1.89, 0.0], ["Rh", 1.87, -3.74, 1.91], ["Rh", 3.77, -1.87, 1.92], ["Rh", 5.67, 0.02, 1.89], ["Rh", 3.77, -3.77, 3.8], ["Rh", 3.73, -5.68, 5.69], ["Rh", 3.76, -7.56, 7.57], ["Rh", 7.57, -17.01, -1.9]]}, "notes_on_the_results": {"doubts": ["In the relaxation up to 9 of a cell's atoms on sites moved by over 0.6 Å, so many of its defects may have changed their form, and the name says only how they began."]}, "run_times": ["relaxations with the learned potential PET-MAD, and not DFT, 4 runs (208 atoms): 39 to 112 s each on 4 vCPUs (AMD EPYC, Intel Xeon).", "PBEsol relaxation, in VASP, 6 runs (208 atoms): 887 to 8,171 s each on 32 vCPUs (AMD EPYC, Intel Xeon).", "r²SCAN single point with optical matrix elements, in VASP, 6 runs (208 atoms): 2,583 to 5,165 s each on 32 vCPUs (AMD EPYC).", "PBEsol single point with optical matrix elements, in VASP, 6 runs (208 atoms): 1,540 to 5,622 s each on 32 vCPUs (AMD EPYC, Intel Xeon).", "LDA single point with optical matrix elements, in VASP, 6 runs (208 atoms): 1,987 to 3,843 s each on 32 vCPUs (AMD EPYC, Intel Xeon)."]}